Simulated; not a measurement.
{"material": "amorphous Ge₃₃S₃₁Te₂₉Se₇", "nominal_atomic_percent": {"Ge": 33.0, "S": 31.0, "Se": 7.0, "Te": 29.0}, "how_its_cells_were_made": "A learned potential (a NEP) cooled 6 melts of about 100 atoms (starting temperature 1200 K) at 0.7 K/ps, under 0.3 GPa, and another, PET-MAD, annealed them. VASP, in r²SCAN+rVV10 without spin, then relaxed each glass's atoms and volume at 0 K. The melts were cooled under a load, which was chosen to bring six trial glasses near their measured densities. So fast a quench leaves more disorder than a real glass has, and the composition may really crystallise or unmix.", "cell": "Number 6 of 6. One cell's values scatter about the glass's.", "atoms_in_the_cell": {"Ge": 33, "S": 31, "Se": 7, "Te": 29}, "structure": {"method": "A learned potential's quench, last relaxed in r²SCAN+rVV10 by our DFT code.", "cubic_cell_side_angstrom": 14.494, "positions_angstrom": {"Ge": [[13.66, 2.87, 8.07], [2.59, 2.49, 6.54], [6.76, 8.64, 10.14], [8.75, 9.59, 1.36], [9.92, 12.0, 3.52], [11.24, 12.32, 6.12], [4.26, 10.41, 6.07], [2.41, 7.86, 11.99], [6.14, 3.57, 2.79], [9.04, 10.48, 8.19], [14.21, 9.26, 11.91], [4.04, 12.59, 3.48], [0.8, 10.94, 6.34], [6.21, 2.45, 5.98], [12.1, 14.27, 1.79], [0.71, 7.61, 7.12], [4.71, 0.97, 0.41], [14.06, 2.9, 2.26], [4.9, 13.79, 6.77], [10.96, 14.17, 10.42], [12.93, 7.49, 9.06], [12.53, 0.64, 8.06], [6.1, 11.99, 14.48], [7.54, 12.3, 10.83], [3.0, 9.66, 0.67], [4.66, 0.78, 12.42], [0.22, 11.01, 0.51], [12.54, 0.81, 14.04], [0.11, 4.77, 5.06], [9.93, 5.83, 2.13], [6.75, 8.38, 6.6], [7.76, 5.43, 5.13], [1.58, 0.66, 13.37]], "S": [[5.41, 8.63, 4.9], [11.13, 11.32, 8.1], [5.35, 1.88, 4.0], [9.43, 13.31, 5.27], [8.22, 10.55, 3.3], [13.15, 14.16, 10.0], [12.93, 4.24, 6.48], [6.65, 0.65, 7.2], [8.29, 11.07, 14.31], [7.65, 12.19, 8.58], [8.26, 3.29, 5.61], [1.72, 9.79, 11.1], [0.46, 6.54, 9.09], [7.29, 6.27, 7.13], [13.22, 10.69, 13.34], [2.56, 11.01, 4.54], [5.96, 5.56, 3.78], [11.65, 10.91, 4.43], [5.73, 12.38, 5.19], [8.66, 9.54, 6.25], [2.23, 11.45, 14.11], [10.25, 13.01, 1.56], [9.53, 6.44, 4.34], [14.14, 14.06, 13.07], [5.61, 9.19, 8.32], [12.66, 9.34, 10.32], [2.86, 14.03, 11.9], [1.67, 6.25, 5.67], [10.29, 0.66, 8.52], [1.35, 2.65, 8.42], [2.08, 9.29, 7.45]], "Se": [[1.47, 2.91, 4.47], [3.04, 0.29, 5.69], [13.12, 13.75, 6.22], [9.13, 8.77, 9.85], [4.03, 8.06, 13.72], [0.25, 7.09, 12.72], [12.94, 8.2, 6.77]], "Te": [[11.28, 8.83, 1.62], [6.82, 0.29, 11.05], [10.06, 12.03, 11.63], [0.83, 8.87, 1.85], [10.13, 0.9, 12.68], [13.36, 5.45, 2.93], [5.89, 10.51, 11.77], [4.0, 12.47, 8.85], [9.8, 3.64, 12.39], [14.14, 12.75, 2.38], [11.84, 1.75, 3.36], [8.6, 3.21, 1.86], [1.58, 3.21, 12.73], [4.54, 3.61, 0.79], [11.49, 7.26, 13.83], [7.61, 7.18, 0.99], [3.54, 6.44, 10.11], [2.4, 0.23, 1.32], [8.87, 7.51, 13.03], [4.57, 4.01, 7.22], [4.19, 3.08, 11.39], [7.38, 3.62, 13.82], [5.13, 10.37, 2.01], [11.12, 5.69, 9.62], [6.72, 14.22, 1.44], [6.11, 6.26, 11.07], [13.23, 3.28, 14.17], [1.37, 12.78, 8.27], [12.94, 3.82, 10.42]]}}, "density": {"method": "The volume that VASP's r²SCAN+rVV10 gave after the learned potential's quench.", "known_error": "It was about 4% under the measured density in 32 chalcogenide glasses and films.", "g_per_cm3": 4.17}, "thermal_conductivity": {"method": "Calculated by the harmonic theory of Allen and Feldman, in r²SCAN+rVV10 without spin, by our plane-wave PAW DFT code. That relaxed the cell's atoms again at its volume, to 0.003 eV/Å, and found its force constants by perturbation theory, at 300 eV and Γ. They were interpolated to 4×4×4 wavevectors, with the long-ranged forces of the Born charges. A mode's diffusivity sums its couplings to the others by the heat flux, and we gave that sum's delta function a Gaussian's standard deviation of 0.46 meV, which is four spacings of the lower half of the modes. The modes have Bose–Einstein statistics, and the structure is frozen at every temperature. Anharmonicity, the long free paths of sound waves, any electrons' heat and a film's interfaces are left out.", "known_error": "It usually reads low, and it failed its check on changes. For about 35 chalcogenide glasses and films at room temperature, it gave a median of about 0.75 of the measured value, and 0.6 to 1.15 for eight in ten. Most bulk selenides read about 0.7, as did Ge₂Sb₂Te₅, the best-measured film, while one laboratory's films and two Te-rich glasses mostly read high. It followed the changes among bulk Ge–Ga–Se glasses, but among like tellurides it did worse than assuming none. Other temperatures are unchecked, and many such glasses soften or crystallise below 600 K.", "at_300_k_w_per_m_k": 0.141, "along_x_y_and_z_at_300_k_w_per_m_k": [0.124, 0.154, 0.146], "by_temperature_w_per_m_k": {"100 K": 0.125, "150 K": 0.134, "200 K": 0.138, "250 K": 0.14, "300 K": 0.141, "400 K": 0.142, "500 K": 0.143, "600 K": 0.143}}, "dielectric_response": {"method": "Perturbation theory in r²SCAN+rVV10 by our DFT code, on one shifted k-point, with the ions' part from the harmonic modes at Γ. One soft mode can dominate that part in a cell.", "known_error": "These weren't checked against measurements, and defect levels in a quenched cell's gap can inflate them. In 99 chalcogenide cells the electronic constant was a median 6% above that of a method in VASP, and the static one 9%. In this cell, the program warned that the k-points may be too few for this response.", "electronic_dielectric_constant": 8.29, "static_dielectric_constant": 12.5, "mean_born_charges_e": {"Ge": 2.38, "S": -1.66, "Se": -1.45, "Te": -0.58}}, "run_times": ["r²SCAN+rVV10 relaxation, perturbation theory with a field and Allen–Feldman sums in our DFT code (100 atoms): 991 s on 16 vCPUs (AMD EPYC)."]}